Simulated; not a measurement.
{"formula": "Y4CoZn3", "space_group": "P4/mmm", "property": "magnetic ground state among collinear orders", "method": {"name": "r²SCAN", "program": "dft", "known_error": "On metals of V to Ni other than oxides and halides in our tests, it told rightly whether a magnet has a net moment or is an antiferromagnet in 82 of 96, made strong magnets' net moments 14% too large on average, and gave moments to 13 of 22 that have no magnetic order. Its competing phases and elements may have used any of our builds. Put on one zero, their energies agreed within 0.13 meV per atom in nine of ten, but about one magnetic run in fifty ended in another state."}, "notes": ["The moments are spins alone, and a site's is that within a sphere whose radius is about 0.4 of its atom's shortest bond.", "A label such as Y1 counts that element's sites, in the structure's order.", "Plain r²SCAN's moments in the antiferromagnetic metals that we tested were about right where the measured ones are large, but 1 to 2 μB too high where those are about 2 μB or less. Plain r²SCAN also gives moments, small or large, to many metals that have no magnetic order."], "caution": "Some of these results are doubtful; see the notes after them.", "structure": {"cell": {"a": 3.516, "c": 14.165}, "sites": [["Y", "2g", 0, 0, 0.1155], ["Y", "2g", 0, 0, 0.3727], ["Co", "1c", 0.5, 0.5, 0], ["Zn", "1d", 0.5, 0.5, 0.5], ["Zn", "2h", 0.5, 0.5, 0.2448]], "relaxed_in": "r²SCAN", "starting_structure": "a calculated one from the Alexandria database"}, "values": {"magnetic_order": "antiferromagnetic", "kind_of_order_is_decided_in_this_method": false, "net_moment_μB_per_formula_unit": 0.0, "site_moments_μB": {"Y1": [0.17, -0.17], "Y2": [0.03, -0.03], "Co": [1.55, -1.55], "Zn2": [0.03, -0.03]}, "list_of_orders": [{"order": "the ground state's order (spins opposed in none of the Co–Co pairs at 3.52 Å and half at 14.16 Å)", "energy_meV_per_magnetic_atom": -3.0}, {"order": "spins opposed in none of the Co–Co pairs at 3.52 Å and all at 14.16 Å", "energy_meV_per_magnetic_atom": -1.3}, {"order": "parallel spins", "energy_meV_per_magnetic_atom": 0}, {"order": "spins opposed in 1/4 of the Co–Co pairs at 3.52 Å and none at 14.16 Å", "energy_meV_per_magnetic_atom": 78}, {"order": "spins opposed in all of the Co–Co pairs at 3.52 Å and all at 14.16 Å", "energy_meV_per_magnetic_atom": 199}]}, "ground_state": {"method": "r²SCAN", "program": "dft", "energy_above_hull_meV_per_atom": 0}, "notes_on_the_results": {"notes": ["By their coarse meshes of k-points, the list's energies can be several meV off.", "The magnetic order is undecided, since the lowest states are too close to rank with confidence. One of them has a net moment of 0.4 μB per formula unit, and the values are for another. Spins are parallel out to 14.06 Å, and opposed in half of the Co–Co pairs at 14.16 Å and in none at 14.50 Å. The spins form (001) layers 14.2 Å apart, two up and two down.", "This is the lowest state found from ten collinear starts. The list's distances and energies, per Co, are from rougher runs with fewer k-points, on the structure relaxed from parallel spins. With the full k-points, and relaxed only where that promised a gain, this state lies 1.6 meV per Co below the state whose large Co spins are parallel. Relaxing this order promised next to no gain, so its structure is the one to which the parallel start relaxed. The list leaves out further states, from +112 up."]}}